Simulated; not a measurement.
{"formula": "In2Si2O7", "space_group": "C2/m", "property": "spin–orbit splittings at the band edges", "method": {"name": "r²SCAN with spin–orbit coupling", "program": "dft", "known_error": "In our tests on 11 semiconductors with no atom heavier than tellurium, r²SCAN's split-off energies were typically 5% under the measured ones (in Carrier and Wei, arXiv:cond-mat/0403409), while its gaps are usually too narrow, and its spin splittings have had only one test against measurement (Sakano et al., arXiv:1205.3005)."}, "notes": ["The bands, and so the gap, were made self-consistent with spin–orbit coupling, with no atom moved.", "The crystal has an inversion, which with time reversal keeps every level twofold, so no band's spins are split.", "The remaining notes are on the crystal's structure and ground state.", "The gap in r²SCAN is typically 20 to 30% too narrow, by our tests."], "structure": {"cell": {"a": 6.65, "b": 8.634, "c": 4.711, "beta": 102.82}, "sites": [["In", "4g", 0, 0.3078, 0], ["Si", "4i", 0.2201, 0, 0.4101], ["O", "2c", 0, 0, 0.5], ["O", "4i", 0.3897, 0, 0.7171], ["O", "8j", 0.2349, 0.1558, 0.2186]], "relaxed_in": "r²SCAN", "starting_structure": "a measured one from the Crystallography Open Database"}, "values": {"r²SCAN_gap_without_the_coupling_eV": 3.63, "r²SCAN_gap_with_the_coupling_eV": 3.63, "valence_top_at": "Γ", "conduction_bottom_at": "Γ", "valence_spin_splitting_meV": 0, "valence_spin_splitting_coefficient_α_eV_Å": 0, "conduction_spin_splitting_meV": 0, "conduction_spin_splitting_coefficient_α_eV_Å": 0}, "ground_state": {"method": "r²SCAN", "program": "dft", "energy_above_hull_meV_per_atom": 0, "magnetic_order": "none"}, "notes_on_the_results": {"notes": ["Without the coupling, neither edge is a threefold level that lies clear of the other bands, so no split-off energy is given."]}, "run_times": {"this_property": ["r²SCAN+SOC single point with band energies (11 atoms, 80 k-points, with a search for the band edges): 96 s on 16 vCPUs (AMD EPYC)."]}}